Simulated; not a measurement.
{"title": "Electromigration: the electrons' wind on dissolved Zn as it jumps into a vacancy of Cu", "method": "Plane-wave PAW DFT, at 570 eV with a Fermi–Dirac smearing of 0.1 eV and no spin–orbit coupling, in a cell of 64 sites at the cold lattice. r²SCAN relaxed this named jump's ends, from shaken starts, and its path, by a nudged elastic band of five images, and searched its start and top for lower electronic states. Other routes through the crystal weren't searched here. On a spline through that band, and with no further relaxation, 9 images (half of them by symmetry) gave self-consistent Hamiltonians on 5×5×5 k-points, which the program projected on s, p and d orbitals on 2×2×2. The highest energy is that of a parabola through the top three. The wind is from our own script, and not from that program. It sets each Hamiltonian into the infinite crystal, solves for the scattered waves at the Fermi level (broadened by 0.06 eV) to all orders, fills them as a current would with one relaxation time for all, and sums their work on the atom and its yielding neighbours. Between images it interpolates the Hamiltonians by a cubic, and takes more points of that wherever the force peaks. PBEsol, RPBE and LAK take the same path, scaled to each one's own volume of the crystal, and start from the same spin state. This is a jump in the bulk, whereas atoms in a thin line mostly move along its boundaries and faces. LAK's energies aren't given.", "our tests": "From cells of 64 sites to ones of 108 or 125, r²SCAN's K changed by 1 to 11% for the own atoms of Al, Cu and Mo, by 9 µΩ·cm (over half of a value near zero) for Rh's, and by 40% for Ni in NiAl. From about 100 sites to twice as many, it changed by 7% for that jump and by 4% for one of Al in CuAl2. Twice as many images changed it by 2% or less for Mn in Cu and Nb in Al3Nb, by 3 and 12 µΩ·cm (17% and nearly all, of values near zero) for Ir in IrAl and Rh in RhSi, and by 6 to 48% for Co in Cu, Rh, Ir, W and Co2Si, whose electronic state seems to switch on the way. A band of 11 images changed it by at most 5% in five crooked jumps, and twice the broadening raised Mo's by 11%. On unrelaxed jumps in PBEsol, a rough second route through the program's own linear response gave the force at the top within about 15% in Cu and Al and 35% in Mo. The single relaxation time is untested, and matters most where electrons and holes nearly cancel.", "lab check": "This method missed its lab check. Against 14 firmly measured effective charges times resistivities, nearly all in noble or simple metals, the main method had the wrong sign in 1 (sodium, whose cold cell distorted), and erred by a factor of 1.7 on average, with a wrong sign counted as tenfold. Against 14 less certain ones it had the wrong sign in 4, and the factor was 3.3. In transition metals its sign was wrong in 3 of 4. Most measurements include the direct force, and laboratories differ severalfold. We found none for Ru, Mo, Rh, Ir, W or a compound.", "host": {"formula": "Cu", "structure": "fcc", "space group": "Fm-3m (225)", "a, b and c in r²SCAN, Å": [3.576, 3.576, 3.576]}, "jump": {"sites": "from the Cu site to another", "length, Å": 2.53, "in units of a, b and c": [0.0, 0.5, 0.5]}, "result": {"about": "K is the current's work over the whole jump, divided by the jump's length, the charge e and the current density. It's negative where the atom is pushed along the electrons' flow, towards the anode, and K over the metal's resistivity is the wind's part of this jump's effective charge Z*. The field's direct force isn't in it. An element's measured Z* combines all the jumps that carry it through the crystal, and a solute's also has the flow of vacancies around it.", "the wind's coefficient K, in µΩ·cm, for a current along the jump": {"r²SCAN": -70, "PBEsol": -63, "RPBE": -75, "LAK": -85}, "K with the Fermi level 0.05 eV lower and higher, in r²SCAN": [-69, -71], "direction": "As calculated, with the current along the jump, the wind pushes it along the electrons' flow in each method, and their range is 30% of their mean.", "the size of its mean force at 10 MA/cm², in r²SCAN, eV/µm": 0.07, "the highest energy over the start, with no current, eV": {"r²SCAN": 0.58, "PBEsol": 0.57, "RPBE": 0.48}, "rates": {"about": "The common logarithm of (kT/h) exp(−E/kT), per second, for this jump once the vacancy is there, with the highest energy as E. The prefactor is assumed, so it may be a power of ten or two off. In our tests, larger cells changed such barriers by up to 7%, or by up to about 2.5 powers of ten at 105 °C.", "105 °C": {"r²SCAN": 5.2, "PBEsol": 5.3, "RPBE": 6.5}, "400 °C": {"r²SCAN": 8.8, "PBEsol": 8.9, "RPBE": 9.6}}}, "along the path, in r²SCAN": {"the atom's progress along the jump at each image, Å": [0.07, 0.32, 0.61, 0.94, 1.26, 1.59, 1.91, 2.21, 2.46], "energy at each image, eV": [0.0, 0.08, 0.29, 0.5, 0.58, 0.5, 0.29, 0.08, 0.0], "K in each stretch between images, µΩ·cm": [-42, -62, -84, -99, -99, -85, -62, -42], "its nearest atoms in r²SCAN, Å": {"at the start": ["4 Cu at 2.51", "2 Cu at 2.53", "4 Cu at 2.57", "1 Cu at 2.60"], "at the top": ["4 Cu at 2.35", "4 Cu at 2.74"]}, "the whole defect's resistivity, µΩ·cm per at.%": {"by our script, with Ziman's formula, along the jump": {"at the start": 1.89, "at the middle image": 2.92}, "at the start, as a mean over directions": {"by that formula": 1.68, "by the program's own solver, in r²SCAN": 1.67}}}, "series": ["The electrons' wind on dissolved Zn in conductors for wiring", "The electrons' wind on atoms that jump 2.53 Å into a vacancy of Cu"], "structures, in r²SCAN": {"crystal": {"primitive vectors, Å": [[0.0, 1.7879, 1.7879], [1.7879, 0.0, 1.7879], [1.7879, 1.7879, 0.0]], "atoms, Å": ["Cu 0 0 0"], "supercell, in primitive vectors": [[4, 0, 0], [0, 4, 0], [0, 0, 4]]}, "the jump's two sites, Å": [[0.0, 0.0, 0.0], [0.0, 1.7879, 1.7879]], "the atom and its nearest at the start, from its first site": ["Zn 0.001 0.05 0.05", "Cu 1.794 1.8 0.016", "Cu 1.794 0.015 1.8", "Cu -1.794 0.015 1.8", "Cu -1.794 1.8 0.015", "Cu 0 1.797 -1.78", "Cu -0.001 -1.781 1.798", "Cu 1.792 0.005 -1.788", "Cu -1.793 -1.789 0.004", "Cu -1.792 0.004 -1.788", "Cu 1.792 -1.789 0.005", "Cu 0 -1.792 -1.792", "Cu 0 3.553 0.022", "Cu 0 0.022 3.554", "Cu -3.58 0.002 0.002", "Cu 3.581 0.003 0.003", "Cu 0 -3.576 0.002", "Cu 0 0.003 -3.576"], "the atom and its nearest at the top, from its first site": ["Zn 0 0.894 0.894", "Cu 1.952 1.82 -0.03", "Cu 1.952 -0.031 1.819", "Cu -1.952 -0.032 1.818", "Cu -1.952 1.819 -0.031", "Cu 0 -1.703 1.754", "Cu 0 1.754 -1.704", "Cu 0 3.491 0.034", "Cu 0 0.034 3.492", "Cu 1.776 0.008 -1.748", "Cu -1.776 1.78 3.536", "Cu -1.777 -1.749 0.007", "Cu -1.777 0.008 -1.75", "Cu 1.777 3.537 1.781", "Cu 1.777 1.78 3.537", "Cu -1.776 3.538 1.781", "Cu 1.776 -1.75 0.007", "Cu 0 3.546 3.546", "Cu 0 -1.758 -1.758"]}, "run_times": ["r²SCAN relaxation of the perfect crystal (1 atoms): 4 s on 8 vCPUs (AMD EPYC).", "r²SCAN relaxations and nudged elastic band in the DFT code (63 atoms): 1,260 s on 16 vCPUs (AMD EPYC).", "r²SCAN single points along a jump, with their models in local orbitals, in the DFT code (63 atoms): 926 s on 16 vCPUs (Intel Xeon 6975P-C).", "PBEsol stresses of the perfect crystal, for its volume, in the DFT code (1 atoms): 5 s on 8 vCPUs (AMD EPYC).", "PBEsol single points along a jump, with their models in local orbitals, in the DFT code (63 atoms): 906 s on 16 vCPUs (Intel Xeon Platinum 8488C).", "RPBE stresses of the perfect crystal, for its volume, in the DFT code (1 atoms): 6 s on 8 vCPUs (AMD EPYC).", "RPBE single points along a jump, with their models in local orbitals, in the DFT code (63 atoms): 557 s on 16 vCPUs (Intel Xeon 6975P-C).", "LAK stresses of the perfect crystal, for its volume, in the DFT code (1 atoms): 6 s on 8 vCPUs (AMD EPYC).", "LAK single points along a jump, with their models in local orbitals, in the DFT code (63 atoms): 1,286 s on 16 vCPUs (Intel Xeon Platinum 8488C).", "r²SCAN residual resistivity in the DFT code (63 atoms): 76 s on 16 vCPUs (AMD EPYC)."]}